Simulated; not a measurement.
{"formula": "Ti5Te4", "space_group": "I4/m", "property": "core-level shift in X-ray photoemission", "of": {"line": "Ti 2p", "reference": "titanium, in space group 194"}, "method": {"name": "r²SCAN without spin–orbit coupling, with a core electron lifted to the Fermi level on one atom in a supercell of 36 atoms, and the valence electrons relaxed (ΔSCF), with collinear spins in the supercells of both the crystal and the reference. Our own script subtracts the reference crystal's result", "program": "VASP 6.6.1", "known_error": "Our only tests on magnets were ten lines of Fe, Co, Ni, NiO, Co₃Sn₂S₂, CuBi₂O₄ and VN (to which r²SCAN gives moments), of which divalent Cu's lay 1.5 eV below the measured one, and the others from 0.7 below to 0.4 above, while in ionic oxides without moments most lines were about 1 eV too high. Those tests allowed no spin in the references, or in crystals without moments."}, "notes": ["The sites of Ti are numbered as the structure lists them, and a value without a site is the mean over its atoms.", "A positive shift is a higher binding energy than the reference's. The initial-state part is from the level's depth in the ground state, and the screening part is positive where the hole is screened less well than in the reference. Satellites, vibrations and surfaces are left out.", "The reference was calculated at its measured structure."], "caution": "The crystal's structure or ground state is in some doubt; see the notes after the results.", "structure": {"cell": {"a": 10.304, "c": 3.928}, "sites": [["Ti", "2a", 0, 0, 0], ["Ti", "8h", 0.3184, 0.3927, 0], ["Te", "8h", 0.0684, 0.2723, 0]], "relaxed_in": "r²SCAN", "starting_structure": "a measured one from the Crystallography Open Database"}, "values": {"binding_energy_from_the_fermi_level_eV": 453.48, "binding_energy_shift_eV": -0.32, "initial_state_part_eV": -0.16, "screening_part_eV": -0.16, "binding_energy_from_the_fermi_level_by_site_eV": {"Ti1": 453.73, "Ti2": 453.42}, "binding_energy_shift_by_site_eV": {"Ti1": -0.07, "Ti2": -0.38}, "initial_state_part_by_site_eV": {"Ti1": -0.29, "Ti2": -0.13}, "screening_part_by_site_eV": {"Ti1": 0.21, "Ti2": -0.25}, "counted_from": "the Fermi level", "reference_counted_from": "the Fermi level"}, "ground_state": {"method": "r²SCAN", "program": "our DFT code", "energy_above_hull_meV_per_atom": 0, "magnetic_order": "antiferromagnetic"}, "notes_on_the_results": {"notes": ["The spins were started in the crystal's antiferromagnetic order. The calculated moment on Ti, if it is real, would split the line into a multiplet. That is left out, since the level is averaged over both spins, so a spectrum's tallest peak may lie elsewhere. The hole changes its atom's valence moment from 1.1 to 2.4 μB at Ti2. A real line then has satellites, and this is the energy of its best screened part.", "In the reference, the hole changes its atom's moment from 0.0 to 2.2 μB, which is part of the screening there.", "The level's depth is from the crystal's own cell, and the screening part from two runs of the supercell with the same settings, with the hole and without. There the hole's atom is a species of its own, and the others may have softer PAW files. In the reference, the hole's atom was started with 2 μB, which lasts only with the hole, and the energy with the hole was minimised directly, since mixing can lose that moment. A first run of the crystal's hole at Ti1, continued from the ground state, left its atom with under 1 μB, so a second was made in the same way as the reference's. That one is no lower, so the first is taken. The times include both. A moment can lower a hole's energy by tenths of an eV, so this shift shouldn't be set beside one that was calculated without spin. No other start or filling of the orbitals was tried. With the hole, the reference's other atoms take moments of up to 0.4 μB, so its energy may depend somewhat on the supercell's size.", "The remaining notes are on the crystal's structure and ground state.", "Its volume ends 7% larger than in the measured structure from which it began, which is beyond the usual error.", "Only some starts reach its moments, and DFT often gives such a metal moments that the real one lacks, so this one's may not be real.", "In its magnetic order, a distortion strains the crystal by up to 1.6% and shifts atoms by up to 0.07 Å, which is averaged out in the structure that is given."]}, "run_times": {"this_property": ["VASP, r²SCAN ground state with its core levels, 2 runs: 37 s (2 atoms, 6,776 k-points) and 49 min (18 atoms, 245 k-points, spin-polarised) on 16 vCPUs.", "VASP, r²SCAN ΔSCF core-level binding energy from a ground state and a core-hole run, 4 runs (36 atoms, spin-polarised): from 29 min to 75 min (both of those: 36 k-points) on 16 vCPUs, summing to 3.1 h.", "Together these used 63 vCPU-hours.", "Its runs, timed or not, include those on its reference."]}}